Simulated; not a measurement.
{"material": "amorphous P₀.₈La₀.₂O₂.₃ on monolayer MoS₂", "family": "amorphous insulators on monolayer channels", "design": {"channel": "MoS2", "host": "P", "guest": "La", "share": 0.2, "nitrogen": 0}, "what": "one periodic stack of amorphous P₀.₈La₀.₂O₂.₃ and monolayer MoS₂, with two interfaces", "formula": "La7Mo12H8O87P29S24", "method": "A stack is periodic, with one perfect trigonal prismatic sheet of 12 formula units between the two faces of a film of the insulator. The film was melted and quenched alone by the learned potential PET-MAD, with every mass set to 25 u, and four hydrogens on each face, which extra anions balance (two H₂O in an oxide). Restraints kept it within 21 Å, the anions apart, and each hydrogen on an anion near its face. That potential, with D3's dispersion, laid the sheet on the film and set the stack's height. Then r²SCAN+rVV10 relaxed its atoms for up to about eight steps at Γ, and r²SCAN at one other k-point lined up the sheet and the film's middle by the potentials at their atoms. The insulator's edges are medians over 6 cells of the glass alone, which PET-MAD quenched and r²SCAN relaxed. They are from PBE0 with 1/ε∞ of exact exchange, in one snapshot of PET-MAD's zero-point and 300 K vibrations. The sheet is cut from the 2H crystal, as r²SCAN+rVV10 relaxes that. Its edges are the free sheet's in HSE06, each moved as spin–orbit coupling moves r²SCAN's. The code is our DFT code, but for the crystal, the spin–orbit shifts and the glass's ε∞, which are VASP's.", "check_against_measurements": {"summary": "This method failed its check, against 20 barriers for holes by photoemission on MoS₂ and WS₂ of one or more layers. A change of insulator was 1.31 eV off (root mean square), where 0.5 was allowed and predicting no change gives 1.28. The values were 1.0 eV off, and the worst, one each of TiO₂ and ZnO, 2.5 eV. Three changes of channel on silica were 0.95 eV off, against 0.57. Six conduction edges by internal photoemission were from 0.4 eV too low to 1.4 eV too high. These figures are from before hydrogen was tethered to the anions in the melt. The channel's gap, which the barrier for electrons subtracts, is unchecked, as are the density, the permittivity and the bonds.", "properties": {}}, "caveats": ["The barriers rest on the dipoles of the film's faces, which the potential and the assumed amount of hydrogen set, and the standard errors leave that out. The potential feels no long-range field, and nothing keeps a film unpolarised. So a stack's barriers are for the film's middle, between faces whose own can differ by 2 eV. An insulator that is grown on a sheet may meet it quite differently, and its screening of the sheet's gap isn't included.", "A stack has a gap if r²SCAN gives it over 0.3 eV at its one k-point. The others are averaged in, and the mean is unsound if they are the majority.", "By our own rule, a cell is partly crystallised if its cations' strongest Bragg peak is over half a perfect crystal's. Glassy ones have 0.15 to 0.4 of it, and some lie between.", "The hybrid's gaps of these glasses can miss those of real films by about 2 eV either way. Silica's is 9.9 eV against a measured 8.9 (Afanas'ev and Stesmans, 2000).", "The quick quench leaves defects in some films, such as molecules of water, or silicon with under four anions."], "this_stack": {"electron_barrier_ev": 2.904, "hole_barrier_ev": 4.039, "r2scan_gap_at_one_k_point_ev": 2.13}, "mean_of_all_stacks": {"electron_barrier_ev": 3.267, "hole_barrier_ev": 3.674, "percent_with_a_gap": 68.75}, "partly_crystallised": false, "strongest_bragg_peak_of_the_cations": 0.276, "closest_pair_across_without_hydrogen": {"atoms": "S–O", "angstrom": 2.97}, "hydrogens_on_no_anion": 0, "oxygens_with_two_or_more_hydrogens": 2, "quench_ps": 14.7, "structure_from_learned_potential": {"lattice_angstrom": [[11.0, 0.0, 0.0], [-5.5, 9.526, 0.0], [0.0, 0.0, 28.817]], "sites_fractional": [["Mo", 0.1631, 0.6663, 0.0541], ["S", 0.8299, 0.3341, 0.0003], ["S", 0.8302, 0.333, 0.1081], ["Mo", 0.3304, 0.0004, 0.0542], ["S", 0.9957, 0.6683, 0.0013], ["S", 0.9971, 0.6668, 0.1087], ["Mo", 0.1637, 0.1666, 0.0541], ["S", 0.8319, 0.8342, 0.0002], ["S", 0.8297, 0.8341, 0.1083], ["Mo", 0.3299, 0.499, 0.0535], ["S", 0.9975, 0.1664, 0.0001], ["S", 0.9973, 0.1673, 0.108], ["Mo", 0.4982, 0.8343, 0.0535], ["S", 0.1631, 0.4997, 1.0], ["S", 0.1627, 0.4993, 0.1075], ["Mo", 0.4968, 0.3332, 0.054], ["S", 0.1633, 0.9995, 0.0005], ["S", 0.1645, 0.0013, 0.1084], ["Mo", 0.665, 0.667, 0.0537], ["S", 0.3304, 0.3322, 0.9997], ["S", 0.3302, 0.3335, 0.1079], ["Mo", 0.831, 0.0005, 0.054], ["S", 0.4982, 0.6669, 0.9995], ["S", 0.498, 0.6671, 0.1065], ["Mo", 0.6637, 0.1667, 0.054], ["S", 0.3298, 0.8338, 0.0], ["S", 0.3312, 0.8334, 0.1078], ["Mo", 0.8293, 0.4999, 0.0546], ["S", 0.4968, 0.1666, 0.0003], ["S", 0.4973, 0.1671, 0.108], ["Mo", 0.9968, 0.8344, 0.0549], ["S", 0.6636, 0.4996, 0.0002], ["S", 0.6626, 0.5003, 0.1083], ["Mo", 0.9965, 0.3327, 0.0539], ["S", 0.6652, 0.0013, 0.9998], ["S", 0.6641, 0.0006, 0.1079], ["O", 0.1978, 0.3332, 0.5827], ["O", 0.5323, 0.7084, 0.5545], ["P", 0.1055, 0.8593, 0.4561], ["P", 0.2507, 0.5066, 0.2999], ["O", 0.3895, 0.4539, 0.4055], ["O", 0.6951, 0.3922, 0.3097], ["O", 0.2418, 0.908, 0.7737], ["O", 0.5333, 0.359, 0.7517], ["O", 0.3286, 0.1344, 0.5673], ["P", 0.1984, 0.4566, 0.6038], ["O", 0.6137, 0.153, 0.8783], ["O", 0.6836, 0.3861, 0.6677], ["O", 0.418, 0.1451, 0.3952], ["O", 0.8013, 0.5619, 0.8963], ["O", 0.4822, 0.938, 0.4461], ["O", 0.8699, 0.6116, 0.3536], ["P", 0.9281, 0.9903, 0.643], ["O", 0.2453, 0.8702, 0.4778], ["O", 0.9981, 0.0863, 0.2529], ["O", 0.2122, 0.7356, 0.6505], ["O", 0.8227, 0.2182, 0.6824], ["P", 0.7215, 0.6433, 0.2389], ["O", 0.538, 0.1704, 0.797], ["O", 0.2633, 0.5837, 0.5672], ["P", 0.0814, 0.5796, 0.8564], ["O", 0.9315, 0.5212, 0.8309], ["O", 0.1643, 0.9664, 0.4117], ["O", 0.563, 0.4039, 0.449], ["P", 0.2496, 0.3544, 0.3793], ["O", 0.7732, 0.3245, 0.3828], ["O", 0.364, 0.7434, 0.5044], ["O", 0.6245, 0.9959, 0.8152], ["O", 0.0481, 0.9161, 0.4911], ["La", 0.1419, 0.141, 0.5323], ["O", 0.802, 0.1814, 0.4664], ["P", 0.3902, 0.6333, 0.5314], ["O", 0.3196, 0.5174, 0.6422], ["O", 0.1446, 0.4953, 0.8444], ["O", 0.0495, 0.5848, 0.9085], ["P", 0.9699, 0.3932, 0.2589], ["O", 0.9239, 0.3304, 0.5364], ["O", 0.3266, 0.5157, 0.1896], ["O", 0.7525, 0.4133, 0.5113], ["O", 0.6645, 0.1472, 0.3137], ["O", 0.762, 0.352, 0.7558], ["O", 0.3793, 0.5132, 0.5034], ["La", 0.1447, 0.015, 0.7263], ["P", 0.4373, 0.0928, 0.5738], ["O", 0.6019, 0.4947, 0.3663], ["P", 0.3961, 0.3808, 0.7609], ["O", 0.1307, 0.369, 0.3942], ["O", 0.4423, 0.5042, 0.7917], ["O", 0.2369, 0.979, 0.6578], ["O", 0.5254, 0.1065, 0.5327], ["O", 0.5917, 0.4236, 0.5886], ["O", 0.4366, 0.6733, 0.7086], ["O", 0.7969, 0.5734, 0.2214], ["O", 0.2791, 0.2349, 0.7711], ["P", 0.7298, 0.5354, 0.3324], ["O", 0.3918, 0.9621, 0.8446], ["P", 0.2855, 0.1264, 0.4153], ["O", 0.1619, 0.7418, 0.8414], ["O", 0.8277, 0.675, 0.8179], ["P", 0.8224, 0.0861, 0.6916], ["P", 0.6344, 0.3268, 0.7795], ["P", 0.9454, 0.2939, 0.4818], ["O", 0.0663, 0.4415, 0.6229], ["O", 0.875, 0.2445, 0.8918], ["O", 0.5564, 0.5517, 0.2241], ["O", 0.2218, 0.5953, 0.3308], ["O", 0.2262, 0.2025, 0.3807], ["O", 0.1741, 0.4867, 0.7149], ["O", 0.001, 0.5419, 0.2461], ["P", 0.8604, 0.7244, 0.7616], ["P", 0.5516, 0.5056, 0.4171], ["O", 0.7152, 0.6793, 0.7441], ["O", 0.7502, 0.0002, 0.7334], ["O", 0.9135, 0.3709, 0.3122], ["O", 0.5298, 0.7635, 0.2114], ["O", 0.5363, 0.1819, 0.6163], ["O", 0.9943, 0.4352, 0.4596], ["O", 0.0498, 0.2455, 0.4855], ["P", 0.2894, 0.8394, 0.8079], ["O", 0.3659, 0.417, 0.71], ["O", 0.1071, 0.8212, 0.588], ["O", 0.2685, 0.7033, 0.4227], ["O", 0.9154, 0.6241, 0.6347], ["O", 0.6199, 0.6489, 0.437], ["P", 0.8542, 0.4193, 0.5469], ["P", 0.8074, 0.5473, 0.8461], ["O", 0.3655, 0.9365, 0.5942], ["O", 0.7761, 0.9781, 0.6476], ["La", 0.0403, 0.5478, 0.3907], ["O", 0.7817, 0.3572, 0.5946], ["O", 0.939, 0.6591, 0.7406], ["O", 0.1259, 0.4141, 0.2669], ["P", 0.4452, 0.6036, 0.2192], ["O", 0.7001, 0.6194, 0.2954], ["O", 0.8882, 0.2751, 0.2283], ["O", 0.8534, 0.7151, 0.5619], ["La", 0.6321, 0.5732, 0.5223], ["P", 0.346, 0.8124, 0.4585], ["O", 0.2831, 0.3972, 0.326], ["O", 0.975, 0.5747, 0.5555], ["O", 0.9477, 0.8824, 0.7689], ["P", 0.6421, 0.3472, 0.619], ["P", 0.2296, 0.8631, 0.6278], ["O", 0.9845, 0.0402, 0.5959], ["P", 0.552, 0.0671, 0.834], ["P", 0.3167, 0.5308, 0.6966], ["La", 0.5805, 0.7784, 0.7697], ["O", 0.7679, 0.7932, 0.2307], ["P", 0.9547, 0.6873, 0.5878], ["La", 0.6001, 0.19, 0.4533], ["O", 0.9481, 0.88, 0.6655], ["O", 0.3889, 0.5921, 0.2726], ["O", 0.9849, 0.1147, 0.6845], ["La", 0.9452, 0.4787, 0.6883], ["P", 0.7499, 0.2879, 0.3316], ["O", 0.3615, 0.7642, 0.7918], ["O", 0.2928, 0.1787, 0.4636], ["O", 0.0133, 0.7171, 0.4367], ["O", 0.6693, 0.414, 0.8268], ["H", 0.9484, 0.1314, 0.2411], ["H", 0.6332, 0.8018, 0.2188], ["H", 0.9185, 0.5532, 0.235], ["H", 0.9323, 0.9874, 0.2495], ["H", 0.9609, 0.5867, 0.9139], ["H", 0.9055, 0.2835, 0.9225], ["H", 0.7191, 0.1903, 0.8832], ["H", 0.9542, 0.2987, 0.8714]]}, "structure_after_r2scan": {"lattice_angstrom": [[11.0, 0.0, 0.0], [-5.5, 9.526, 0.0], [0.0, 0.0, 28.817]], "sites_fractional": [["Mo", 0.1398, 0.6611, 0.0514], ["S", 0.8068, 0.3291, 0.9974], ["S", 0.8061, 0.3278, 0.1058], ["Mo", 0.3062, 0.9946, 0.0512], ["S", 0.9719, 0.6625, 0.9985], ["S", 0.9733, 0.6617, 0.106], ["Mo", 0.1401, 0.1616, 0.0513], ["S", 0.8075, 0.8288, 0.9969], ["S", 0.8054, 0.8281, 0.1055], ["Mo", 0.3064, 0.4944, 0.051], ["S", 0.9734, 0.1618, 0.9973], ["S", 0.973, 0.1611, 0.1056], ["Mo", 0.4734, 0.8288, 0.0504], ["S", 0.1396, 0.4941, 0.9973], ["S", 0.1404, 0.4947, 0.1056], ["Mo", 0.4729, 0.328, 0.0512], ["S", 0.1395, 0.9946, 0.9972], ["S", 0.1405, 0.9956, 0.1058], ["Mo", 0.6404, 0.6617, 0.0506], ["S", 0.3065, 0.3276, 0.9969], ["S", 0.3064, 0.328, 0.1053], ["Mo", 0.8062, 0.9948, 0.0511], ["S", 0.4731, 0.6611, 0.9964], ["S", 0.474, 0.6626, 0.1038], ["Mo", 0.6397, 0.1614, 0.0512], ["S", 0.3053, 0.8277, 0.9967], ["S", 0.3073, 0.828, 0.1052], ["Mo", 0.8058, 0.4948, 0.0518], ["S", 0.4728, 0.1612, 0.9971], ["S", 0.4731, 0.1613, 0.1054], ["Mo", 0.9731, 0.8292, 0.0518], ["S", 0.6397, 0.494, 0.9971], ["S", 0.639, 0.4952, 0.1056], ["Mo", 0.9733, 0.3283, 0.0516], ["S", 0.6406, 0.9959, 0.9966], ["S", 0.6392, 0.9943, 0.1052], ["O", 0.2086, 0.3335, 0.5857], ["O", 0.5374, 0.7067, 0.5558], ["P", 0.1123, 0.8591, 0.4571], ["P", 0.2538, 0.4984, 0.3], ["O", 0.3992, 0.4519, 0.4063], ["O", 0.6993, 0.3819, 0.3124], ["O", 0.2543, 0.9181, 0.771], ["O", 0.5451, 0.3688, 0.7516], ["O", 0.337, 0.1338, 0.569], ["P", 0.2068, 0.4578, 0.6051], ["O", 0.6155, 0.1602, 0.8788], ["O", 0.692, 0.3906, 0.6688], ["O", 0.429, 0.1509, 0.396], ["O", 0.8019, 0.58, 0.8952], ["O", 0.4869, 0.9415, 0.4484], ["O", 0.8783, 0.6091, 0.3515], ["P", 0.9332, 0.9934, 0.6431], ["O", 0.2487, 0.866, 0.4804], ["O", 0.9943, 0.0735, 0.2552], ["O", 0.2214, 0.7368, 0.6518], ["O", 0.8282, 0.2215, 0.6831], ["P", 0.7203, 0.6281, 0.2386], ["O", 0.5451, 0.1764, 0.7965], ["O", 0.2681, 0.5812, 0.5671], ["P", 0.0838, 0.5929, 0.8555], ["O", 0.9341, 0.5363, 0.8306], ["O", 0.1773, 0.966, 0.4129], ["O", 0.5716, 0.4044, 0.4517], ["P", 0.2573, 0.3537, 0.381], ["O", 0.7856, 0.3298, 0.3864], ["O", 0.3716, 0.7415, 0.5046], ["O", 0.6295, 0.0025, 0.8164], ["O", 0.0553, 0.9184, 0.4914], ["La", 0.1508, 0.1419, 0.5336], ["O", 0.8143, 0.1869, 0.4677], ["P", 0.3965, 0.6315, 0.532], ["O", 0.3298, 0.5255, 0.6429], ["O", 0.1447, 0.507, 0.8429], ["O", 0.0584, 0.6024, 0.9077], ["P", 0.9705, 0.3807, 0.261], ["O", 0.9345, 0.3343, 0.5379], ["O", 0.3266, 0.5063, 0.1888], ["O", 0.7634, 0.4178, 0.5129], ["O", 0.6714, 0.1383, 0.3223], ["O", 0.7712, 0.3577, 0.7568], ["O", 0.3871, 0.512, 0.504], ["La", 0.1556, 0.0272, 0.7259], ["P", 0.4474, 0.0944, 0.5755], ["O", 0.613, 0.4914, 0.3688], ["P", 0.4088, 0.3908, 0.7612], ["O", 0.1402, 0.3708, 0.3963], ["O", 0.4556, 0.5145, 0.7919], ["O", 0.2467, 0.9808, 0.6592], ["O", 0.5366, 0.1092, 0.5347], ["O", 0.6, 0.4245, 0.5891], ["O", 0.4443, 0.6812, 0.7098], ["O", 0.7931, 0.5544, 0.2223], ["O", 0.2916, 0.2454, 0.7717], ["P", 0.7351, 0.5287, 0.3327], ["O", 0.3955, 0.9701, 0.844], ["P", 0.2953, 0.1268, 0.4169], ["O", 0.1644, 0.7538, 0.8389], ["O", 0.8169, 0.6764, 0.8142], ["P", 0.8293, 0.0902, 0.6926], ["P", 0.6431, 0.3333, 0.78], ["P", 0.9579, 0.2994, 0.4831], ["O", 0.0743, 0.4422, 0.6241], ["O", 0.8761, 0.2594, 0.8916], ["O", 0.5556, 0.5389, 0.2236], ["O", 0.2247, 0.5882, 0.3304], ["O", 0.2309, 0.2005, 0.3835], ["O", 0.1828, 0.4901, 0.7155], ["O", 0.0006, 0.5282, 0.2472], ["P", 0.8657, 0.7317, 0.7591], ["P", 0.5608, 0.5048, 0.4187], ["O", 0.7266, 0.6983, 0.7388], ["O", 0.7621, 0.0075, 0.7352], ["O", 0.9194, 0.3637, 0.3151], ["O", 0.5324, 0.7527, 0.2108], ["O", 0.5455, 0.1844, 0.6181], ["O", 0.0079, 0.441, 0.4612], ["O", 0.0616, 0.2502, 0.4875], ["P", 0.2959, 0.8483, 0.8068], ["O", 0.378, 0.4263, 0.7104], ["O", 0.1179, 0.8247, 0.5893], ["O", 0.2767, 0.707, 0.4228], ["O", 0.9259, 0.6274, 0.636], ["O", 0.6287, 0.6486, 0.4382], ["P", 0.8648, 0.4228, 0.5485], ["P", 0.8073, 0.5582, 0.8455], ["O", 0.3767, 0.9384, 0.5962], ["O", 0.7809, 0.9796, 0.6492], ["La", 0.0489, 0.5492, 0.3908], ["O", 0.7912, 0.3602, 0.596], ["O", 0.94, 0.6598, 0.7398], ["O", 0.1272, 0.4024, 0.268], ["P", 0.446, 0.5929, 0.2182], ["O", 0.6961, 0.6037, 0.2954], ["O", 0.8848, 0.2594, 0.2322], ["O", 0.8645, 0.7177, 0.563], ["La", 0.6427, 0.5772, 0.5237], ["P", 0.3516, 0.8131, 0.4597], ["O", 0.2882, 0.3916, 0.3274], ["O", 0.9863, 0.5779, 0.5572], ["O", 0.9614, 0.8877, 0.7684], ["P", 0.6511, 0.3498, 0.6202], ["P", 0.2397, 0.8649, 0.6294], ["O", 0.9853, 0.041, 0.5955], ["P", 0.5566, 0.0741, 0.8346], ["P", 0.3265, 0.5385, 0.6972], ["La", 0.5877, 0.7857, 0.7717], ["O", 0.7702, 0.7786, 0.2304], ["P", 0.9658, 0.6905, 0.5892], ["La", 0.6102, 0.1917, 0.4547], ["O", 0.9581, 0.8861, 0.6654], ["O", 0.3901, 0.5809, 0.2719], ["O", 0.9917, 0.1199, 0.684], ["La", 0.9548, 0.4824, 0.6899], ["P", 0.7578, 0.2834, 0.336], ["O", 0.367, 0.7703, 0.7925], ["O", 0.3027, 0.1759, 0.4657], ["O", 0.0192, 0.7178, 0.4372], ["O", 0.6736, 0.4172, 0.8277], ["H", 0.9461, 0.1169, 0.2408], ["H", 0.6357, 0.7899, 0.2179], ["H", 0.9176, 0.5381, 0.2357], ["H", 0.9315, 0.9746, 0.2502], ["H", 0.9761, 0.6118, 0.916], ["H", 0.9058, 0.2945, 0.9228], ["H", 0.7218, 0.2011, 0.8839], ["H", 0.9581, 0.3075, 0.8718]]}, "definitions": "The barrier for holes is the channel's valence edge less the insulator's, and that for electrons is the insulator's conduction edge less the channel's. By our own rule, the glass's valence edge passes over one filled level for every 20 anions, which in oxides usually puts it 0.2 to 0.7 eV under the highest, and with nitrogen can put it further. Its conduction edge passes over up to as many empty levels that are spread over fewer than ten atoms.", "run_times": ["r²SCAN and HSE06 on the channel in our DFT code, 2 runs (3 to 12 atoms): 8 to 30 s each on 16 vCPUs (AMD EPYC, Intel Xeon).", "melt, quench and vibrations of the glass with PET-MAD, 6 runs (99 atoms): 812 to 2,364 s each on 4 vCPUs (AMD EPYC, Intel Xeon).", "r²SCAN relaxation of the glass in our DFT code, 6 runs (99 atoms): 220 to 445 s each on 16 vCPUs (AMD EPYC).", "levels of the glass in our DFT code, once with HSE06 and twice with dielectric-dependent PBE0, 6 runs (99 atoms): 234 to 857 s each on 16 vCPUs (AMD EPYC, Intel Xeon).", "melt and quench of the film with PET-MAD, 16 runs (131 atoms): 2,027 to 2,880 s each on 4 vCPUs (AMD EPYC).", "relaxation of the sheet on the film with PET-MAD and D3, 16 runs (167 atoms): 329 to 934 s each on 4 vCPUs (AMD EPYC).", "r²SCAN+rVV10 relaxation of the stack in our DFT code, 16 runs (167 atoms): 73 to 300 s each on 16 vCPUs (AMD EPYC, Intel Xeon)."]}